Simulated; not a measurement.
{"material": "amorphous SiO₂/largely crystalline HfO₂ with an oxide layer of 75% Sc and 25% Mo", "family": "dipole layers between amorphous silica and largely crystalline hafnia", "design": {"dopant": "Sc", "codopant": "Mo", "share": 25}, "added_cations_1e14_per_cm2": {"Mo": 1.81, "Sc": 5.44}, "method": "Learned potentials made this structure. NEP89 quenched the two films, and PET-MAD relaxed them, and then, with every mass set to 25 u, melted the middle of the stack at 5000 K, held it at 3200 K for 4.5 ps, cooled it to 1400 K in 9 ps and then to 100 K, and relaxed it. r²SCAN at 500 eV (PAW, Γ point, dipole correction) then relaxed it for up to 12 steps, towards 0.12 eV/Å. Atoms tagged 0 stayed where the potentials put them, and those tagged 2 moved as one body. The undoped stacks' and crystalline oxides' values were calculated beforehand in the DFT code, with the same PAW files. A threshold shift is the vacuum step of a blank, which is the same stack with a layer of HfO₂, less this stack's.", "check_against_measurements": "This method missed its check: for six elements, differences between mean shifts were 0.32 V off, where 0.25 was allowed and predicting no change gives 0.44. That supports a large change's direction, and not its size. The other quantities are unchecked. No measured shift was compared for Mo. Measured with Sc alone, in other stacks: −0.05 V for a whole film of its oxide, with fixed charge taken out (Adachi et al., ECS Transactions 11(4), 157, 2007).", "limits": "There is no silicon channel, gate metal or fixed charge, and the layer was put at the interface by hand. The potentials have no explicit long-range electrostatics. PET-MAD's energies favour large dipoles more than r²SCAN's do, so it probably exaggerates differences between layers. The slab's free faces can set its gap. The melt's height is fixed by an assumed volume for each oxide, which the added thickness mostly repeats.", "note": "This is one small glass. Its step scatters from glass to glass by 0.6 to 1.2 V, depending on the layer, so only the mean of many is a prediction. A state's shares are as the DFT code divides it among the atoms, and another division would give other shares.", "zero_of_the_shifts": "The blank only adds HfO₂ to HfO₂, which should shift nothing, yet its vacuum step lies 0.26 ± 0.05 V from that of the stack with no layer, for an unknown cause. So the zero of these shifts is unsure by about that much, and those from the blank were mostly more negative than the measured ones. This layer's mean shift is negative from the blank and positive from the stack with no layer, so the calculation doesn't show which way it moves a threshold.", "threshold_shift_of_all_cells_V": {"mean": -0.052, "standard_error": 0.078, "cells": 125, "mean_from_the_stack_with_no_layer": 0.204}, "r2SCAN": {"vacuum_step_hafnia_less_silica_eV": -2.248, "slab_gap_eV": 2.396, "highest_filled_state_shares": {"O": 0.95, "Si": 0.03, "Hf": 0.0, "Sc": 0.02, "Mo": 0.0}, "lowest_empty_state_shares": {"O": 0.4, "Si": 0.0, "Hf": 0.03, "Sc": 0.02, "Mo": 0.54}, "threshold_shift_V": 0.64, "largest_force_left_eV_per_angstrom": 0.109, "dopants": {"Mo": {"effective_coordination_number": 3.93, "oxygen_bond_angstrom": 1.778, "share_of_its_oxygens_on_Si": 0.12, "share_of_its_oxygens_on_Hf": 0.38}, "Sc": {"effective_coordination_number": 4.57, "oxygen_bond_angstrom": 2.037, "share_of_its_oxygens_on_Si": 0.41, "share_of_its_oxygens_on_Hf": 0.41}}, "Si_O_Si_bridges": 43, "oxygens_on_one_Si": 10, "O_O_bonds": 0}, "structure_from_the_learned_potentials": {"cell_angstrom": [10.5, 10.5, 29.0], "elements": "O O O Si O Si O Si O O O Si Si O Si O Si O O Si O O O Si Si O O O Si Si O Si O Si O Si O Si O Si O O Si O Si O O O O Si O O O O O O O O O O Si O Si O Si O O O O O Si O Hf Hf O Hf O O O O O O Hf O Hf Hf O Hf O Hf O O O O O Hf Hf Hf O O Hf O Hf O O O O Hf Hf O O O Hf O O O Hf O O Hf O O O Hf O O O O O O Hf O Hf O O O Hf O O Hf O O Hf O O O O O Sc Sc O Sc O Sc O O O Mo O Sc Mo O Sc O O O O", "tags": "11101001101000111110100100000011100101010110010010110101001111001000111022211212212212111122111211121212112121212212112221222121211121221212122111111111111111111111111", "positions_angstrom": [[2.659, 5.782, 10.04], [4.16, 1.715, 12.059], [4.488, 0.298, 9.856], [3.048, 6.274, 8.553], [5.801, 5.643, 9.812], [3.704, 4.766, 6.088], [3.866, 1.414, 7.599], [4.586, 0.289, 11.452], [3.669, 9.63, 12.097], [5.513, 8.206, 5.474], [6.333, 6.058, 14.862], [8.765, 9.824, 6.406], [5.03, 0.634, 8.415], [2.208, 0.648, 5.65], [2.095, 9.41, 11.725], [6.072, 10.373, 11.88], [5.627, 7.121, 9.153], [8.165, 9.152, 11.33], [8.369, 1.266, 9.957], [8.962, 6.721, 6.597], [4.073, 7.054, 13.784], [8.94, 5.704, 7.877], [10.147, 10.12, 5.562], [2.538, 4.698, 11.243], [7.987, 1.631, 8.393], [7.657, 6.452, 5.627], [0.04, 3.918, 9.034], [5.44, 9.821, 7.524], [5.764, 9.775, 5.917], [8.961, 4.293, 8.674], [1.339, 10.477, 12.73], [6.639, 8.846, 11.703], [0.75, 1.471, 9.344], [3.611, 1.467, 5.998], [2.461, 5.691, 5.485], [5.548, 7.322, 14.308], [8.666, 0.412, 7.596], [9.709, 2.121, 12.953], [1.766, 6.825, 7.732], [0.86, 10.358, 9.2], [6.324, 6.992, 7.671], [8.127, 4.43, 10.009], [4.932, 3.128, 12.162], [6.371, 1.542, 8.466], [6.106, 6.777, 6.065], [9.219, 0.698, 12.335], [8.414, 3.063, 7.744], [5.112, 5.533, 5.662], [2.029, 9.798, 10.158], [1.471, 6.856, 6.123], [6.069, 8.143, 10.335], [10.038, 9.81, 9.941], [4.819, 0.511, 5.322], [3.985, 4.399, 11.921], [8.879, 8.308, 7.002], [6.065, 3.232, 11.006], [3.632, 4.993, 7.709], [3.628, 3.132, 5.676], [1.578, 7.974, 12.101], [10.22, 2.89, 11.588], [8.919, 0.016, 10.881], [6.378, 8.118, 13.123], [1.202, 9.896, 6.068], [1.726, 8.403, 5.588], [6.734, 4.71, 10.761], [1.096, 9.805, 7.672], [4.09, 7.516, 8.752], [7.354, 10.024, 5.589], [7.046, 5.328, 12.195], [2.071, 3.302, 10.577], [0.584, 2.864, 10.17], [10.402, 6.494, 5.856], [4.165, 9.414, 23.244], [9.422, 9.41, 23.256], [5.312, 0.662, 23.678], [3.192, 9.483, 19.524], [1.792, 9.352, 18.087], [0.386, 2.41, 21.86], [1.819, 7.688, 20.033], [5.637, 5.913, 21.859], [5.308, 4.164, 23.674], [4.313, 7.756, 19.409], [4.161, 5.911, 23.244], [8.168, 2.41, 21.674], [5.837, 0.654, 18.224], [1.503, 0.662, 22.142], [6.996, 4.109, 19.783], [0.521, 7.781, 18.432], [5.557, 3.196, 13.669], [8.196, 6.008, 19.581], [0.389, 9.411, 21.861], [8.163, 5.913, 21.673], [9.533, 0.605, 19.853], [1.83, 4.1, 20.021], [4.78, 2.485, 17.919], [1.498, 7.66, 22.138], [5.734, 4.365, 18.086], [3.303, 2.447, 19.514], [7.021, 7.676, 20.058], [2.872, 0.666, 23.617], [0.487, 0.572, 18.337], [0.065, 7.656, 23.672], [5.631, 7.72, 17.777], [5.308, 7.662, 23.675], [1.976, 2.466, 17.948], [7.013, 0.676, 19.994], [8.126, 0.662, 23.635], [3.175, 5.978, 19.466], [4.162, 2.411, 23.246], [9.779, 9.404, 18.048], [2.911, 5.908, 21.655], [9.515, 4.408, 19.502], [1.499, 4.16, 22.139], [2.917, 9.422, 21.657], [7.508, 1.86, 17.826], [5.643, 9.414, 21.865], [8.472, 2.343, 19.542], [4.46, 5.909, 17.757], [2.868, 4.163, 23.613], [9.42, 2.407, 23.256], [0.383, 5.908, 21.856], [9.549, 7.551, 19.764], [8.123, 7.662, 23.63], [6.753, 4.162, 22.156], [0.065, 4.158, 23.674], [4.356, 0.68, 19.71], [2.915, 2.409, 21.656], [10.056, 9.351, 14.608], [2.869, 7.664, 23.607], [9.981, 2.366, 18.156], [8.333, 9.379, 19.557], [9.619, 6.578, 17.26], [9.417, 5.908, 23.255], [6.975, 6.101, 17.963], [8.122, 4.161, 23.63], [8.172, 9.419, 21.674], [0.65, 4.038, 18.409], [0.069, 0.659, 23.677], [4.304, 4.258, 19.657], [6.757, 0.663, 22.159], [4.391, 9.672, 17.658], [5.642, 2.412, 21.866], [6.752, 7.663, 22.156], [1.558, 5.942, 18.152], [6.93, 9.335, 18.069], [3.232, 1.228, 15.252], [0.423, 1.868, 14.064], [3.106, 3.849, 15.605], [4.161, 9.999, 15.669], [4.624, 2.727, 15.458], [8.502, 2.73, 13.946], [7.15, 4.575, 13.957], [0.717, 0.699, 16.254], [1.712, 2.552, 15.658], [5.884, 0.853, 15.972], [6.498, 3.639, 16.16], [1.802, 0.692, 19.95], [0.928, 10.318, 14.567], [5.374, 8.248, 15.725], [7.53, 2.006, 15.807], [10.201, 5.784, 15.757], [0.28, 4.144, 16.282], [2.218, 6.761, 13.433], [1.012, 6.732, 15.15], [1.628, 5.194, 12.457], [2.287, 9.228, 15.004], [9.008, 5.542, 14.558]]}, "structure_after_r2SCAN": {"cell_angstrom": [10.5, 10.5, 29.0], "elements": "O O O Si O Si O Si O O O Si Si O Si O Si O O Si O O O Si Si O O O Si Si O Si O Si O Si O Si O Si O O Si O Si O O O O Si O O O O O O O O O O Si O Si O Si O O O O O Si O Hf Hf O Hf O O O O O O Hf O Hf Hf O Hf O Hf O O O O O Hf Hf Hf O O Hf O Hf O O O O Hf Hf O O O Hf O O O Hf O O Hf O O O Hf O O O O O O Hf O Hf O O O Hf O O Hf O O Hf O O O O O Sc Sc O Sc O Sc O O O Mo O Sc Mo O Sc O O O O", "tags": "11101001101000111110100100000011100101010110010010110101001111001000111022211212212212111122111211121212112121212212112221222121211121221212122111111111111111111111111", "positions_angstrom": [[2.669, 5.786, 10.045], [4.241, 1.729, 12.068], [4.518, 0.317, 9.866], [3.048, 6.274, 8.553], [5.769, 5.661, 9.768], [3.704, 4.766, 6.088], [3.866, 1.414, 7.599], [4.658, 0.308, 11.45], [3.744, 9.647, 12.091], [5.513, 8.206, 5.474], [6.479, 6.134, 14.814], [8.765, 9.824, 6.406], [5.03, 0.634, 8.415], [2.208, 0.648, 5.65], [2.206, 9.359, 11.609], [6.148, 10.388, 11.863], [5.624, 7.141, 9.125], [8.235, 9.172, 11.209], [8.416, 1.293, 9.943], [8.962, 6.721, 6.597], [4.238, 7.057, 13.634], [8.94, 5.704, 7.877], [10.147, 10.12, 5.562], [2.572, 4.676, 11.219], [7.987, 1.631, 8.393], [7.657, 6.452, 5.627], [0.04, 3.918, 9.034], [5.44, 9.821, 7.524], [5.764, 9.775, 5.917], [8.961, 4.293, 8.674], [1.37, 10.475, 12.483], [6.725, 8.872, 11.602], [0.884, 1.476, 9.267], [3.611, 1.467, 5.998], [2.461, 5.691, 5.485], [5.7, 7.356, 14.164], [8.666, 0.412, 7.596], [9.806, 2.166, 12.8], [1.766, 6.825, 7.732], [0.964, 10.364, 9.178], [6.324, 6.992, 7.671], [8.143, 4.462, 10.009], [5.006, 3.151, 12.092], [6.371, 1.542, 8.466], [6.106, 6.777, 6.065], [9.246, 0.722, 12.308], [8.414, 3.063, 7.744], [5.112, 5.533, 5.662], [2.165, 9.724, 10.042], [1.471, 6.856, 6.123], [6.097, 8.19, 10.265], [10.167, 9.868, 9.98], [4.819, 0.511, 5.322], [4.015, 4.397, 11.92], [8.879, 8.308, 7.002], [6.063, 3.26, 10.881], [3.632, 4.993, 7.709], [3.628, 3.132, 5.676], [1.728, 7.922, 12.022], [10.262, 2.9, 11.438], [8.99, 0.047, 10.841], [6.56, 8.114, 13.005], [1.202, 9.896, 6.068], [1.726, 8.403, 5.588], [6.723, 4.745, 10.688], [1.096, 9.805, 7.672], [4.09, 7.516, 8.752], [7.354, 10.024, 5.589], [6.995, 5.391, 12.115], [2.151, 3.287, 10.521], [0.673, 2.86, 10.075], [10.402, 6.494, 5.856], [4.408, 9.569, 22.842], [9.665, 9.564, 22.854], [5.555, 0.816, 23.276], [3.4, 9.637, 19.134], [1.986, 9.499, 17.712], [0.628, 2.564, 21.458], [2.033, 7.84, 19.632], [5.88, 6.068, 21.457], [5.551, 4.318, 23.272], [4.525, 7.901, 19.093], [4.404, 6.065, 22.842], [8.411, 2.564, 21.272], [6.031, 0.778, 17.874], [1.746, 0.816, 21.74], [7.237, 4.24, 19.393], [0.738, 7.916, 18.047], [5.753, 3.222, 13.537], [8.486, 6.161, 19.163], [0.631, 9.566, 21.459], [8.406, 6.067, 21.271], [9.749, 0.75, 19.48], [2.056, 4.253, 19.628], [4.976, 2.633, 17.558], [1.741, 7.814, 21.736], [5.957, 4.534, 17.74], [3.516, 2.598, 19.125], [7.248, 7.819, 19.642], [3.115, 0.82, 23.215], [0.684, 0.714, 17.982], [0.308, 7.81, 23.27], [5.86, 7.855, 17.504], [5.55, 7.816, 23.273], [2.174, 2.62, 17.571], [7.233, 0.827, 19.622], [8.369, 0.816, 23.233], [3.388, 6.12, 19.072], [4.405, 2.565, 22.844], [9.98, 9.533, 17.665], [3.154, 6.062, 21.253], [9.752, 4.532, 19.173], [1.742, 4.314, 21.737], [3.16, 9.577, 21.255], [7.743, 1.917, 17.447], [5.886, 9.569, 21.463], [8.687, 2.492, 19.147], [4.658, 6.065, 17.412], [3.111, 4.317, 23.211], [9.663, 2.561, 22.854], [0.626, 6.063, 21.454], [9.794, 7.727, 19.418], [8.365, 7.816, 23.228], [6.996, 4.316, 21.754], [0.308, 4.313, 23.272], [4.57, 0.84, 19.364], [3.158, 2.564, 21.254], [10.192, 9.343, 14.46], [3.112, 7.818, 23.205], [10.195, 2.52, 17.793], [8.557, 9.532, 19.16], [9.729, 6.575, 17.075], [9.66, 6.062, 22.853], [7.174, 6.233, 17.626], [8.365, 4.315, 23.228], [8.415, 9.574, 21.272], [0.857, 4.184, 18.033], [0.312, 0.813, 23.275], [4.528, 4.405, 19.296], [7.0, 0.817, 21.757], [4.577, 9.814, 17.35], [5.885, 2.566, 21.464], [6.995, 7.817, 21.754], [1.768, 6.082, 17.766], [7.136, 9.494, 17.701], [3.389, 1.342, 15.033], [0.586, 1.916, 13.797], [3.246, 3.987, 15.254], [4.32, 10.105, 15.348], [4.753, 2.828, 15.289], [8.661, 2.85, 13.783], [7.287, 4.67, 13.854], [0.853, 0.827, 15.942], [1.862, 2.67, 15.293], [6.015, 0.931, 15.663], [6.712, 3.737, 15.901], [2.03, 0.849, 19.567], [1.033, 10.35, 14.326], [5.532, 8.374, 15.492], [7.656, 2.05, 15.46], [10.313, 5.92, 15.485], [0.426, 4.275, 15.901], [2.385, 6.713, 13.346], [1.127, 6.939, 15.004], [1.655, 5.14, 12.447], [2.434, 9.326, 14.764], [9.147, 5.743, 14.25]]}, "run_times": ["melt and quench of 2 cells with the learned potential PET-MAD, 64 runs (167 atoms): 2,486 to 5,265 s each on 4 vCPUs (AMD EPYC, Intel Xeon).", "r²SCAN relaxation, 127 runs (167 atoms): 100 to 968 s each on 16 vCPUs (AMD EPYC, Intel Xeon).", "HSE06 single point, 4 runs (167 atoms): 435 to 449 s each on 16 vCPUs (AMD EPYC)."]}